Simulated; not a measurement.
{"formula": "Rb2NaAl6F21", "space_group": "C2", "property": "large polarons", "method": {"name": "r²SCAN, by Fröhlich's model and Feynman's solution of it, from the band masses, the Born charges and the vibrations at Γ", "program": "dft", "known_error": "In our tests on six simple semiconductors and halides, the electrons' coupling lay within 20% of the value that follows from measurements in five (listed by Devreese, arXiv:cond-mat/0004497) and was half of it in CuCl (whose measured phonon we took from memory), and holes, edges of d or f bands and compounds of Pb, Bi or Po weren't tested."}, "notes": ["Masses are in electron masses, at the polar phonons' energy from each band edge, and α is the Fröhlich coupling. The model leaves out short-range forces, which can trap a carrier whatever its α.", "Here k is in the reciprocal vectors of the cell that is given.", "The remaining notes are on the crystal's structure and ground state.", "The gap of a halide in r²SCAN is typically 25 to 35% too narrow, by our tests."], "caution": "Some of these results are doubtful; see the notes after them.", "structure": {"cell": {"a": 12.044, "b": 6.975, "c": 10.149, "beta": 113.2}, "sites": [["Rb", "4c", 0.1368, 0, 0.9067], ["Na", "2a", 0, 0.4787, 0], ["Al", "4c", 0.0635, 0.4651, 0.6909], ["Al", "4c", 0.1867, 0.2154, 0.31], ["Al", "4c", 0.1867, 0.716, 0.307], ["F", "2b", 0, 0.5127, 0.5], ["F", "4c", 0.0347, 0.6489, 0.2861], ["F", "4c", 0.0526, 0.2839, 0.3397], ["F", "4c", 0.1075, 0.2239, 0.1252], ["F", "4c", 0.1231, 0.4222, 0.8757], ["F", "4c", 0.1402, 0.717, 0.12], ["F", "4c", 0.1454, 0.9647, 0.3118], ["F", "4c", 0.1603, 0.2833, 0.6641], ["F", "4c", 0.1754, 0.6495, 0.712], ["F", "4c", 0.2308, 0.4656, 0.3133], ["F", "4c", 0.2305, 0.7045, 0.4989]], "relaxed_in": "r²SCAN", "starting_structure": "a measured one from the Crystallography Open Database"}, "values": {"electron_frohlich_coupling": null, "electron_polaron_binding_meV": null, "electron_polaron_mass_m_e": null, "hole_frohlich_coupling": null, "hole_polaron_binding_meV": null, "hole_polaron_mass_m_e": null, "mean_longitudinal_polar_phonon_meV": null}, "ground_state": {"method": "r²SCAN", "program": "dft", "energy_above_hull_meV_per_atom": 1, "magnetic_order": "none"}, "notes_on_the_results": {"notes": ["A vibration at Γ is too near zero to tell whether the crystal would distort. It lies at 26i cm⁻¹, and its kinetic energy is 84% F and 15% Rb.", "ε∞ is 1.87. What follows is for the undistorted crystal, and leaves out any vibration that stays imaginary with the long wave's own field. By the others, 1/ε∞ − 1/ε₀, as a mean over directions, is 0.351. The longitudinal polar modes that screen most lie between 10 and 96 meV. One mean stands for them only roughly. Of all this, only ε∞ counts as a value.", "Electrons, at Γ: the conductivity mass is 0.56, and α uses ⟨√m⟩² = 0.56. Summed over the polar modes, α is 4.89, and with a mean phonon of 47 meV the length √(ħ/2mω) is 12.1 Å. The polaron is bound by 245 meV, and its mass is 2.1. None of these numbers for the electrons counts as a value, since the crystal may distort.", "Holes, at Γ: the conductivity mass is 9.1, and α uses ⟨√m⟩² = 14. Summed over the polar modes, α is 24.74, and with a mean phonon of 47 meV the length √(ħ/2mω) is 2.4 Å. The polaron is bound by 3170 meV, and its mass is 150000. With the band's anisotropy, the coupling is taken to add to the polaron's mass as α = 30.56 would in a round band. By direction and band, the masses run from about 5.6 to 160 or more, so one mass stands for them only roughly. The polaron's binding and mass are unsure, since so strongly coupled a carrier may well trap itself and hop, which a large polaron's model doesn't describe. None of these numbers for the holes counts as a value, since the crystal may distort, and since in r²SCAN another valley at a point near k = (0.49, 0, −0.35), or a flat stretch of the band, lies within 0.05 eV of their edge, and the model leaves that out."]}, "run_times": {"this_property": ["r²SCAN DFPT Γ-point phonons, permittivity and Born charges with their ground state (30 atoms, 24 k-points, further k-points of its own for the field's response): 72 s on 16 vCPUs (AMD EPYC).", "r²SCAN single point with band energies, 3 runs (30 atoms, 24 k-points): from 10 s (bands at 11 k-points) to 23 s (bands at 105 k-points) on 16 vCPUs (AMD EPYC), summing to 44 s.", "Together these used 31 vCPU-minutes."]}}